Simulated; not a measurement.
{"conductor": "NiAl (CsCl type)", "boundary": "Σ9 (221)[1-10] symmetric tilt boundary", "disorientation_deg": 38.9, "guest": "Sn in place of Ni", "series": ["The resistance that guests add to the Σ9 (221)[1-10] symmetric tilt boundary of NiAl (CsCl type)", "The resistance that Sn adds to conductors' grain boundaries"], "method": "Landauer transmission at zero bias between two semi-infinite perfect crystals, from plane-wave PAW DFT in our DFT code, in r²SCAN, PBEsol and LAK (the meta-GGA of Lebeda, Aschebrock and Kümmel), all on one structure. The junction's potential comes from a slab of 103 atoms, with about 15 Å or more of each crystal, k-points that span 38 Å or more, a Gaussian smearing of 0.1 eV and no search for lower electronic states. Each crystal's potential comes from a bulk run of its own. The plane waves fade out smoothly around 480 eV in r²SCAN, 360 eV in PBEsol and 570 eV in LAK. The conductance per area, G, is averaged over the electrons' energies at 300 K, with the atoms at rest, and is summed over 597 inequivalent k-points in r²SCAN, which the program refined. With G₁ and G₂ the perfect crystals' ballistic conductances, the specific resistance is 1/G − (1/G₁ + 1/G₂)/2, a formula that takes the arriving electrons' directions to be randomised. 1 fΩ m² is 10⁻¹⁵ Ω m². Those sizes and methods are of the cell with 4.06 guests per nm². The clean boundary has the same cutoffs, in its own repeat.", "structure_found_by": "The clean boundary is flat, ordered and at 0 K. 5,180 trials on interatomic potentials, ranked by the learned potential PET-MAD, proposed its forms, at the crystal's own composition. r²SCAN relaxed the best in a periodic bicrystal, whose boundaries are about 14 Å apart, and this is the lowest that ended soundly, or the simplest that ties with it. It was then set between two perfect crystals at r²SCAN's lattice, which were held at the offset of that bicrystal's grains, and r²SCAN relaxed the 20 Å between them again, in a slab with about 7 Å or more of each. At 1.35 guests per nm², a learned potential proposed the guest's sites, r²SCAN relaxed 6 of them, and the lowest sound one was taken. Each denser cell starts from that site in a smaller repeat, with no new search, so it needn't be the lowest form at its coverage, and whether it would form wasn't calculated. Every cell was relaxed as a bicrystal with guests at one of its two boundaries, whose grains could part and slide, and then between perfect crystals as the clean one was. The guests are an ordered array, and not a random one. The dilute guest had no moment over 0.1 μB, so no cell has spin.", "tests": "On 15 ordered grain boundaries in 11 conductors, 25 Å of each crystal in the slab changed the resistance by at most 0.5%. Relaxing a region about 10 Å thicker around each of those boundaries changed its resistance by at most 2%. As a second code, SIESTA with TBtrans repeated 200 of our smaller ordered boundaries in PBEsol, on the same structures and by the same formula. Of those, 95 had a guest, and 183 were drawn at random. It gave no result on 2 more. Our DFT code's whole resistance differed from SIESTA's by a median 1.3%, and by at most 20%. In seven null tests, in which the guest was the host's own atom in a shaken supercell, the resistance came within 1.5% of the clean boundary's, and our margin for a real change is twice that. Without the refined run, what the guests add in the main method moved by a median 0.2% of the clean boundary's resistance, and by at most 3%, in 51 cells of 19 cases. A null test at copper's coherent twin was then 3.6% off, so without that run the margin is 7% at a boundary that reflects under a tenth.", "lab_check": "We found no usable measurement of what a known amount of an impurity adds to a boundary's resistance. On elemental metals' clean boundaries this method missed its lab check, as in earlier studies, since real polycrystals resisted up to several times as much.", "doubts": ["Some of these results are doubtful; see the notes after them."], "the_dilute_site": {"about": "In r²SCAN, PBEsol and RPBE, on r²SCAN's structures, scaled to each method's lattice, at a fixed length and at 0 K. A negative energy favours the boundary over the guest's lowest such site in the bulk. In 20 tests, twice the area moved such an energy by about 0.04 eV on average (3 to 6% of the mean size), and by 0.2 eV at most. The lab check above isn't of these energies.", "sort": "in place of Ni", "distance_from_the_boundary's_plane_A": 1.35, "segregation_energy_eV": {"r²SCAN": -1.95, "PBEsol": -1.79, "RPBE": -1.7}}, "by_coverage": [{"guests_per_nm2": 1.35, "guests'_spacing_along_their_rows_and_between_those_A": [8.6, 8.6], "doubts": ["Some of these results are doubtful; see the notes after them."], "results": {"r²SCAN": {"specific_resistance_fOhm_m2": 1.11, "conductance_per_fOhm_m2": 0.487, "perfect_crystal's_ballistic_conductance_per_fOhm_m2": 1.06, "percent_of_channels_reflected": 54.0, "program's_estimate_of_the_k_sum's_error_in_the_conductance_percent": 0.8}, "PBEsol": {"specific_resistance_fOhm_m2": 1.05, "conductance_per_fOhm_m2": 0.5013, "perfect_crystal's_ballistic_conductance_per_fOhm_m2": 1.06, "percent_of_channels_reflected": 52.9, "program's_estimate_of_the_k_sum's_error_in_the_conductance_percent": 0.7}, "LAK": {"specific_resistance_fOhm_m2": 1.17, "conductance_per_fOhm_m2": 0.4736, "perfect_crystal's_ballistic_conductance_per_fOhm_m2": 1.06, "percent_of_channels_reflected": 55.3, "program's_estimate_of_the_k_sum's_error_in_the_conductance_percent": 0.8}}, "clean_boundary's_specific_resistance_fOhm_m2": {"r²SCAN": 1.11, "PBEsol": 1.06, "LAK": 1.18}, "added_resistance_fOhm_m2": {"r²SCAN": 0.0, "PBEsol": -0.01, "LAK": -0.01}, "added_as_percent_of_the_clean": {"r²SCAN": 0, "PBEsol": -1, "LAK": -1}, "agreement": "The change is within our margin of 3% in every method.", "in_r²SCAN": {"guest's_neighbours_within_1.25_times_its_shortest_bonds_A": {"Ni": [2.49, 2.53, 2.63, 2.63], "Al": [2.62, 2.66, 2.82, 2.82, 2.86, 2.86, 2.89]}, "widening_over_the_clean_boundary_A": 0.18, "grains'_slide_from_the_start_A": 0.01, "largest_change_in_a_distance_under_3.5_A_from_the_start_A": 0.04, "guest's_Bader_charge_e": -1.05}, "notes_on_the_results": {"doubts": ["In r²SCAN and PBEsol and LAK this cell or the clean one lacks the second, refined self-consistent run, so their difference is less sure."]}}, {"guests_per_nm2": 4.06, "guests'_spacing_along_their_rows_and_between_those_A": [4.0, 6.1], "doubts": ["Some of these results are doubtful; see the notes after them."], "results": {"r²SCAN": {"specific_resistance_fOhm_m2": 1.35, "conductance_per_fOhm_m2": 0.4365, "perfect_crystal's_ballistic_conductance_per_fOhm_m2": 1.06, "percent_of_channels_reflected": 58.7, "program's_estimate_of_the_k_sum's_error_in_the_conductance_percent": 0.7}, "PBEsol": {"specific_resistance_fOhm_m2": 1.27, "conductance_per_fOhm_m2": 0.4518, "perfect_crystal's_ballistic_conductance_per_fOhm_m2": 1.06, "percent_of_channels_reflected": 57.5, "program's_estimate_of_the_k_sum's_error_in_the_conductance_percent": 0.7}, "LAK": {"specific_resistance_fOhm_m2": 1.4, "conductance_per_fOhm_m2": 0.4264, "perfect_crystal's_ballistic_conductance_per_fOhm_m2": 1.06, "percent_of_channels_reflected": 59.7, "program's_estimate_of_the_k_sum's_error_in_the_conductance_percent": 0.7}}, "clean_boundary's_specific_resistance_fOhm_m2": {"r²SCAN": 1.11, "PBEsol": 1.06, "LAK": 1.18}, "added_resistance_fOhm_m2": {"r²SCAN": 0.23, "PBEsol": 0.21, "LAK": 0.22}, "added_as_percent_of_the_clean": {"r²SCAN": 21, "PBEsol": 20, "LAK": 19}, "agreement": "All 3 methods with a value have it raise the resistance, by 19% to 21%.", "in_r²SCAN": {"guest's_neighbours_within_1.25_times_its_shortest_bonds_A": {"Ni": [2.53, 2.58, 2.71, 2.71], "Al": [2.64, 2.76, 2.78, 2.98, 2.99, 2.99, 2.99]}, "widening_over_the_clean_boundary_A": 0.62, "grains'_slide_from_the_start_A": 0.17, "largest_change_in_a_distance_under_3.5_A_from_the_start_A": 0.37, "guest's_Bader_charge_e": -0.78}, "notes_on_the_results": {"doubts": ["In r²SCAN and PBEsol and LAK this cell or the clean one lacks the second, refined self-consistent run, so their difference is less sure."]}}], "the_boundary": {"about": "In r²SCAN, for the clean boundary in the periodic bicrystal. A bond joins unlike atoms within 3.1 Å. An atom is disturbed if its neighbours lie, as a root mean square, over a tenth of the shortest bond from their places in either grain.", "lattice_constants_A": [2.864, 2.864, 2.864], "energy_J_m2": 1.198, "excess_volume_A3_per_A2": 0.5, "repeat's_area_A2": 24.6, "the_boundary's_plane_is": "no mirror or glide plane", "disturbed_atoms_per_nm2": 61.0, "net_bonds_missing_per_nm2": 24.4, "shortest_distances_A": {"bicrystal": {"Al–Al": 2.65, "Al–Ni": 2.34, "Ni–Ni": 2.4}, "bulk": {"Al–Al": 2.86, "Al–Ni": 2.48, "Ni–Ni": 2.86}}}, "structure_at_4.06_guests_per_nm2": {"guest's_place_among_the_atoms_between_counted_from_0": 23, "repeat_in_the_plane_A": [[4.05, 0.0, 0.0], [2.025, 6.075, 0.0]], "lower_crystal": {"fills_the_heights_below_A": 3.832, "vectors_A": [[4.05, 0.0, 0.0], [-2.025, 6.075, 0.0], [0.0, -2.7, 0.9546]], "atoms_A": [["Ni", 2.024, 4.828, 4.548], ["Al", 2.024, 4.153, 6.934]]}, "atoms_between_A": [["Al", 2.024, 0.101, 4.064], ["Ni", 2.024, 4.829, 4.551], ["Al", 4.049, 3.478, 5.026], ["Ni", 2.024, 2.119, 5.497], ["Al", 4.049, 0.782, 5.989], ["Ni", 4.049, 5.517, 6.447], ["Al", 2.024, 4.152, 6.925], ["Ni", 4.049, 2.81, 7.415], ["Al", 2.024, 1.464, 7.893], ["Ni", 4.049, 0.09, 8.386], ["Al", 4.049, 4.815, 8.801], ["Ni", 2.024, 3.512, 9.325], ["Al", 4.049, 2.075, 9.816], ["Ni", 2.024, 0.681, 10.181], ["Al", 2.024, 5.578, 11.003], ["Ni", 4.049, 4.109, 11.088], ["Al", 2.024, 2.733, 11.609], ["Ni", 4.049, 1.834, 12.48], ["Ni", 2.024, 0.114, 12.535], ["Al", 4.049, 3.962, 13.487], ["Al", 2.024, 6.013, 13.826], ["Al", 2.024, 1.76, 14.196], ["Ni", 4.049, 5.69, 15.27], ["Sn", 2.024, 3.944, 15.689], ["Al", 4.048, 0.482, 16.577], ["Ni", 2.023, 1.739, 17.035], ["Al", 4.048, 3.024, 17.679], ["Ni", 2.023, 4.345, 18.187], ["Al", 4.048, 5.743, 18.435], ["Ni", 4.048, 0.948, 18.958], ["Al", 2.023, 2.314, 19.506], ["Ni", 4.048, 3.749, 19.971], ["Al", 2.023, 5.08, 20.474], ["Ni", 2.023, 0.336, 20.928], ["Al", 4.048, 1.687, 21.381], ["Ni", 2.023, 3.038, 21.864], ["Al", 4.048, 4.388, 22.362], ["Ni", 2.023, 5.745, 22.847], ["Al", 2.023, 1.018, 23.301], ["Ni", 4.048, 2.362, 23.784], ["Al", 2.023, 3.711, 24.262]], "upper_crystal": {"fills_the_heights_above_A": 24.5, "vectors_A": [[-4.05, 0.0, 0.0], [2.025, -6.075, 0.0], [0.0, 2.7, 0.9546]], "atoms_A": [["Ni", 4.048, 1.014, 19.012], ["Al", 4.048, 1.689, 21.398]]}}, "notes_on_the_results": {"doubts": ["Few or none of the search's random starts led straight to this form, so a lower one may well exist."]}, "run_times": ["r²SCAN relaxation between two leads, in our DFT code (70 atoms): 10 s on one H200.", "r²SCAN relaxation of a bicrystal and its third vector, in our DFT code, 2 runs (168 atoms): 56 to 364 s each on 32 vCPUs (AMD EPYC 9755, Intel Xeon).", "r²SCAN relaxation between two leads, in our DFT code, 2 runs (71 to 210 atoms): 88 to 242 s each on 32 vCPUs (AMD EPYC, Intel Xeon).", "r²SCAN transmission in our DFT code (306 atoms): 262 s on one H100.", "PBEsol transmission in our DFT code (306 atoms): 270 s on one H100.", "LAK transmission in our DFT code (306 atoms): 342 s on one H100.", "r²SCAN transmission in our DFT code, 2 runs (102 to 103 atoms): 524 to 610 s each on 32 vCPUs (AMD EPYC, AMD EPYC 9755).", "PBEsol transmission in our DFT code, 2 runs (102 to 103 atoms): 582 to 1,409 s each on 32 vCPUs (Intel Xeon).", "LAK transmission in our DFT code, 2 runs (102 to 103 atoms): 578 to 718 s each on 32 vCPUs (AMD EPYC, Intel Xeon).", "r²SCAN relaxation of a bicrystal and its third vector, in our DFT code, 2 runs (56 atoms): 34 to 57 s each on 16 vCPUs (AMD EPYC, Intel Xeon 6975P-C)."]}